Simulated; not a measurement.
{"material": "amorphous Zn₂₈Ga₂₇In₂₃Sn₂₂ oxide", "family": "amorphous oxide semiconductors", "design": {"base": "Sn", "second": "Zn", "second_percent": 28, "third": "In", "third_percent": 23, "fourth": "Ga", "fourth_percent": 27}, "nominal_atomic_percent": {"Ga": 10.93, "In": 9.31, "O": 59.51, "Sn": 8.91, "Zn": 11.34}, "method": "One cell of this glass, which learned potentials quenched from the melt and DFT then relaxed. One cell's values scatter about the glass's. Springs kept the hot anions from pairing. So fast a quench leaves more disorder than a real glass has, and the composition may really crystallise or unmix. VASP then calculated the cells in r²SCAN+rVV10 at one k-point, without spin. A cell counts as relaxed if no force is over 0.15 eV/Å. A learned potential proposes how the ions follow a strain or a field, and directions in which it slides are pinned. That can leave one cell's modulus a fifth too high. The moduli are Voigt's averages, an upper bound. Neighbours are counted within 1.32 times the cation's usual distance to its three nearest anions, and their means are over the cations. The mean bond length averages each kind of bond's median. The formation energy is from the elements' crystals and molecules, whose runs had their own cutoff and k-meshes, with no correction. The electrons' responses are plain r²SCAN's. ε∞ is from our DFT code, by perturbation theory on a 3×3×3 mesh, with the cells as VASP had relaxed them. The ions' part of κ is VASP's, with Born charges from a finite field at one k-point. The spectrum is VASP's, of independent electrons on a 3×3×3 mesh, with the empty bands raised by HSE06's shift. Tauc's line is fitted where α is 30,000 to 200,000 per cm, and no gap is given where it ends well below the cells' lowest transitions. The index is at 633 nm, from our DFT code's ε∞, with that spectrum's dispersion.", "check_against_measurements": {"summary": "Against measurements on dense films and bulk glasses of oxides and oxynitrides, this method's mean error, and its root-mean-square error in a change, were: density 1% low and 5% (45 cases); Young's modulus 18% low and 21% (29 cases); index 1% high and 3% (34 cases); dielectric constant κ 3% low and 37% (76 cases); Tauc gap 13% low and 23% (31 cases, and 1 with no value). Over amorphous materials of all sorts, they were 1% high and 2% for 50 bond lengths, and 1% high and 13% for 53 coordination numbers. No formation energy or thermal conductivity was compared. Those cases had ε∞ from VASP's finite field at one k-point, so the index and κ with our DFT code's ε∞ haven't been compared with measurements.", "properties": {"density": {"bar": "met", "least_change_taken_as_resolved": "12%"}, "Young's modulus": {"bar": "missed, with an error in a change of 21% (23% among films), against a bar of 11% and 64% for predicting no change", "least_change_taken_as_resolved": "26%"}, "refractive index": {"bar": "missed, with an error in a change of 4.1% among films, against a bar of 3.5% and 19% for predicting no change", "least_change_taken_as_resolved": "7%"}, "dielectric constant κ": {"bar": "missed, with an error in a change of 37% (45% among films), against a bar of 15% and 90% for predicting no change", "least_change_taken_as_resolved": "57%"}, "mean bond length": {"bar": "missed, with an error in a change of 2.7% among films, against a bar of 2% and 22% for predicting no change", "least_change_taken_as_resolved": "4%"}, "mean coordination number": {"bar": "missed, with an error in a change of 13% (15% among films), against a bar of 10% and 69% for predicting no change", "least_change_taken_as_resolved": "17%"}}}, "atoms_in_the_cell": {"Ga": 11, "In": 9, "O": 59, "Sn": 9, "Zn": 11}, "density_g_per_cm3": 6.26, "youngs_modulus_gpa": 138.494, "mean_coordination": 5.225, "mean_bond_length_angstrom": 2.047, "formation_energy_ev_per_atom": -1.809, "static_dielectric_constant": 14.284, "refractive_index": 2.092, "bulk_modulus_gpa": 132.263, "shear_modulus_gpa": 52.243, "electronic_dielectric_constant": 4.181, "hse06_gap_between_levels_at_gamma_ev": 2.629, "failures": [], "structure_from_the_learned_potential": {"cubic_cell_side_angstrom": 10.656, "positions_angstrom": {"Ga": [[9.013, 7.115, 7.815], [7.029, 1.835, 7.056], [10.017, 2.63, 5.988], [9.908, 2.745, 8.791], [7.644, 7.551, 4.921], [8.243, 0.028, 4.58], [2.249, 1.762, 9.328], [1.261, 3.206, 1.209], [10.392, 0.67, 0.583], [2.117, 3.688, 4.488], [5.332, 9.567, 5.693]], "In": [[5.943, 7.021, 7.825], [6.652, 9.674, 2.144], [2.931, 8.552, 7.483], [8.748, 2.256, 2.629], [6.958, 1.569, 10.413], [5.321, 1.66, 4.083], [3.036, 9.027, 3.686], [1.703, 6.015, 2.326], [7.329, 5.729, 2.114]], "O": [[9.196, 6.83, 2.858], [8.377, 3.203, 9.665], [9.409, 1.537, 4.529], [3.741, 2.583, 5.291], [0.638, 7.535, 1.055], [7.318, 5.858, 4.387], [5.813, 10.563, 0.408], [6.655, 0.648, 8.535], [2.557, 3.78, 2.673], [1.461, 9.736, 6.562], [0.234, 3.722, 7.574], [2.802, 2.792, 0.202], [1.447, 7.144, 6.606], [7.213, 0.894, 3.177], [6.597, 8.246, 6.272], [5.488, 5.931, 9.53], [4.592, 1.893, 2.166], [5.163, 5.509, 6.351], [8.687, 4.235, 2.663], [9.01, 1.794, 7.377], [2.303, 7.825, 9.41], [3.397, 5.61, 0.884], [0.559, 4.842, 0.971], [10.409, 6.287, 8.698], [4.19, 10.594, 6.827], [0.221, 1.987, 2.129], [9.027, 4.13, 5.663], [0.764, 5.057, 4.036], [5.026, 10.131, 3.923], [3.381, 6.869, 3.356], [0.196, 10.006, 9.952], [8.655, 1.168, 0.842], [2.978, 5.07, 8.444], [6.111, 3.419, 7.893], [6.544, 2.683, 5.454], [7.716, 8.132, 8.812], [5.941, 3.374, 0.1], [3.905, 8.232, 5.591], [1.087, 2.35, 5.286], [9.945, 9.756, 4.277], [9.352, 7.0, 5.697], [8.577, 9.086, 1.225], [4.741, 8.543, 8.504], [3.272, 9.243, 1.574], [5.476, 4.862, 2.475], [7.089, 0.105, 6.059], [9.587, 8.988, 7.217], [3.41, 2.267, 7.926], [2.34, 0.24, 4.337], [7.698, 5.7, 7.703], [8.133, 5.886, 0.091], [7.571, 9.016, 3.909], [1.022, 8.002, 3.769], [0.421, 2.146, 10.136], [6.277, 7.603, 1.574], [1.183, 1.199, 7.836], [0.621, 10.149, 1.808], [2.608, 4.796, 5.934], [3.045, 0.128, 9.958]], "Sn": [[6.994, 4.622, 9.422], [1.242, 5.417, 7.545], [10.097, 8.582, 2.444], [9.476, 5.336, 4.192], [0.211, 8.446, 5.599], [2.538, 1.053, 6.246], [4.182, 3.895, 7.118], [4.285, 3.72, 1.34], [1.779, 9.098, 0.201]], "Zn": [[4.858, 10.419, 8.949], [10.152, 6.034, 10.641], [7.028, 4.564, 5.931], [0.616, 0.775, 3.684], [0.15, 10.264, 8.063], [3.789, 6.312, 5.165], [7.693, 9.728, 7.679], [3.561, 6.353, 9.791], [4.01, 0.383, 1.111], [4.66, 6.692, 1.938], [7.61, 7.859, 0.042]]}}, "structure_relaxed_by_dft": {"cubic_cell_side_angstrom": 10.633, "positions_angstrom": {"Ga": [[9.002, 7.103, 7.792], [7.009, 1.836, 7.044], [10.003, 2.626, 5.982], [9.897, 2.726, 8.774], [7.626, 7.536, 4.916], [8.221, 0.03, 4.571], [2.249, 1.754, 9.307], [1.253, 3.191, 1.201], [10.359, 0.656, 0.582], [2.124, 3.677, 4.475], [5.328, 9.556, 5.68]], "In": [[5.938, 7.003, 7.82], [6.623, 9.659, 2.137], [2.931, 8.559, 7.461], [8.73, 2.253, 2.628], [6.94, 1.575, 10.389], [5.307, 1.665, 4.066], [3.039, 8.997, 3.676], [1.695, 6.007, 2.325], [7.307, 5.719, 2.106]], "O": [[9.179, 6.814, 2.84], [8.364, 3.188, 9.645], [9.381, 1.536, 4.528], [3.741, 2.58, 5.283], [0.632, 7.516, 1.039], [7.287, 5.847, 4.37], [5.779, 10.545, 0.389], [6.648, 0.635, 8.524], [2.556, 3.773, 2.66], [1.449, 9.731, 6.535], [0.224, 3.727, 7.55], [2.808, 2.795, 0.191], [1.454, 7.137, 6.58], [7.186, 0.898, 3.161], [6.585, 8.229, 6.272], [5.478, 5.908, 9.516], [4.575, 1.894, 2.156], [5.157, 5.5, 6.352], [8.656, 4.228, 2.662], [8.987, 1.768, 7.363], [2.273, 7.812, 9.361], [3.377, 5.618, 0.877], [0.542, 4.83, 0.983], [10.404, 6.286, 8.685], [4.164, 10.547, 6.832], [0.214, 1.976, 2.141], [9.001, 4.122, 5.648], [0.76, 5.037, 4.025], [5.021, 10.101, 3.888], [3.379, 6.849, 3.354], [0.169, 9.971, 9.915], [8.622, 1.158, 0.844], [2.968, 5.045, 8.445], [6.096, 3.4, 7.898], [6.515, 2.691, 5.44], [7.703, 8.122, 8.795], [5.931, 3.377, 0.11], [3.903, 8.211, 5.581], [1.09, 2.332, 5.266], [9.935, 9.738, 4.248], [9.343, 6.978, 5.676], [8.559, 9.089, 1.23], [4.717, 8.491, 8.523], [3.278, 9.183, 1.56], [5.455, 4.859, 2.476], [7.042, 0.112, 6.036], [9.551, 8.979, 7.171], [3.419, 2.247, 7.912], [2.362, 0.238, 4.318], [7.69, 5.68, 7.687], [8.12, 5.869, 0.091], [7.562, 8.995, 3.892], [1.024, 7.973, 3.749], [0.432, 2.139, 10.131], [6.267, 7.602, 1.557], [1.169, 1.217, 7.811], [0.646, 10.121, 1.791], [2.604, 4.787, 5.928], [3.008, 0.11, 9.963]], "Sn": [[6.991, 4.613, 9.407], [1.246, 5.416, 7.528], [10.079, 8.564, 2.431], [9.455, 5.328, 4.181], [0.218, 8.43, 5.575], [2.537, 1.051, 6.231], [4.178, 3.883, 7.114], [4.273, 3.728, 1.331], [1.771, 9.077, 0.187]], "Zn": [[4.891, 10.335, 9.034], [10.132, 6.03, 10.622], [7.007, 4.559, 5.905], [0.634, 0.779, 3.681], [0.133, 10.252, 8.034], [3.8, 6.29, 5.151], [7.684, 9.724, 7.673], [3.56, 6.371, 9.764], [3.977, 0.377, 1.135], [4.638, 6.713, 1.91], [7.615, 7.853, 0.041]]}}, "run_times": ["r²SCAN response to a field in our DFT code, 4 runs (99 to 101 atoms): 27 to 32 s each on one H100."]}